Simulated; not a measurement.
{"formula": "C12H12I2N2Zn", "space_group": "C2/c", "property": "spin–orbit splittings at the band edges", "method": {"name": "r²SCAN with spin–orbit coupling", "program": "dft", "known_error": "In our tests on 11 semiconductors with no atom heavier than tellurium, r²SCAN's split-off energies were typically 5% under the measured ones (in Carrier and Wei, arXiv:cond-mat/0403409), while its gaps are usually too narrow, and its spin splittings have had only one test against measurement (Sakano et al., arXiv:1205.3005)."}, "notes": ["The bands, and so the gap, were made self-consistent with spin–orbit coupling, with no atom moved.", "The crystal has an inversion, which with time reversal keeps every level twofold, so no band's spins are split.", "Coordinates of k are in the reciprocal axes of the conventional cell.", "The remaining notes are on the crystal's structure and ground state.", "In a crystal of molecules, the gap in r²SCAN+rVV10 was typically 35 to 45% narrower than by G₀W₀ in our tests.", "With spin–orbit coupling a gap in r²SCAN+rVV10 is usually too narrow, so it needn't be nearer the real one than the gap without."], "values": {"r²SCAN_gap_without_the_coupling_eV": 2.56, "r²SCAN_gap_with_the_coupling_eV": 2.38, "valence_top_at": "near k = (0.25, 0, −0.17)", "conduction_bottom_at": "near k = (0.17, 0, 0.33)", "valence_spin_splitting_meV": 0, "valence_spin_splitting_coefficient_α_eV_Å": 0, "conduction_spin_splitting_meV": 0, "conduction_spin_splitting_coefficient_α_eV_Å": 0}, "structure": {"cell": {"a": 12.77, "b": 8.18, "c": 13.849, "beta": 104.96}, "sites": [["N", "8f", 0.0498, 0.0878, 0.3472], ["H", "8f", 0.0463, 0.3212, 0.8218], ["H", "8f", 0.041, 0.334, 0.474], ["H", "8f", 0.1443, 0.299, 1.0012], ["H", "8f", 0.1685, 0.3415, 0.4485], ["H", "8f", 0.1571, 0.2686, 0.5664], ["H", "8f", 0.179, 0.0249, 0.08], ["Zn", "4e", 0, 0.2755, 0.25], ["C", "8f", 0.0291, 0.0601, 0.8035], ["C", "8f", 0.0622, 0.2028, 0.8572], ["C", "8f", 0.1019, 0.1018, 0.4442], ["C", "8f", 0.1186, 0.2702, 0.4865], ["C", "8f", 0.1174, 0.19, 0.9571], ["C", "8f", 0.1371, 0.0373, 0.0015], ["I", "8f", 0.1631, 0.4271, 0.2189]], "relaxed_in": "r²SCAN+rVV10", "starting_structure": "a measured one from the Crystallography Open Database"}, "ground_state": {"method": "r²SCAN+rVV10", "program": "dft", "energy_above_hull_meV_per_atom": 138, "magnetic_order": "none"}, "notes_on_the_results": {"notes": ["Without the coupling, neither edge is a threefold level that lies clear of the other bands, so no split-off energy is given.", "The remaining notes are on the crystal's structure and ground state.", "Its volume ends 7% smaller than in the measured structure from which it began. The calculation leaves out thermal and zero-point expansion."]}, "run_times": {"this_property": ["r²SCAN single point, 2 runs (58 atoms): 6 s (18 k-points) and 9 s (64 k-points) on 16 vCPUs (AMD EPYC).", "r²SCAN single point with band energies, 2 runs (58 atoms, 18 k-points): 9 s (bands at 22 k-points) and 13 s (bands at 51 k-points) on 16 vCPUs (AMD EPYC).", "r²SCAN+SOC single point with band energies (58 atoms, 18 k-points, with a search for the band edges over many further k-points): 29 s on 16 vCPUs (AMD EPYC).", "Together these used 18 vCPU-minutes."]}}